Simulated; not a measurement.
{"formula": "C6H8Li2O4", "space_group": "P-1", "property": "spin–orbit splittings at the band edges", "method": {"name": "r²SCAN with spin–orbit coupling", "program": "dft", "known_error": "In our tests on 11 semiconductors with no atom heavier than tellurium, r²SCAN's split-off energies were typically 5% under the measured ones (in Carrier and Wei, arXiv:cond-mat/0403409), while its gaps are usually too narrow, and its spin splittings have had only one test against measurement (Sakano et al., arXiv:1205.3005)."}, "notes": ["The bands, and so the gap, were made self-consistent with spin–orbit coupling, with no atom moved.", "The crystal has an inversion, which with time reversal keeps every level twofold, so no band's spins are split.", "Coordinates of k are in the reciprocal axes of the conventional cell.", "The remaining notes are on the crystal's structure and ground state.", "The gap in r²SCAN+rVV10 is typically 20 to 30% too narrow, by our tests."], "values": {"r²SCAN_gap_without_the_coupling_eV": 5.49, "r²SCAN_gap_with_the_coupling_eV": 5.49, "valence_top_at": "zone-boundary point k = (0, 0, 0.5)", "conduction_bottom_at": "zone-boundary point k = (0, 0.5, −0.5)", "valence_spin_splitting_meV": 0, "valence_spin_splitting_coefficient_α_eV_Å": 0, "conduction_spin_splitting_meV": 0, "conduction_spin_splitting_coefficient_α_eV_Å": 0}, "structure": {"cell": {"a": 6.157, "b": 9.837, "c": 12.011, "alpha": 102.95, "beta": 101.68, "gamma": 89.8}, "sites": [["Li", "2i", 0.0984, 0.392, 0.4421], ["Li", "2i", 0.1134, 0.1966, 0.5984], ["Li", "2i", 0.3837, 0.6436, 0.4007], ["Li", "2i", 0.3992, 0.9246, 0.5577], ["H", "2i", -0.006, 0.2917, 0.9017], ["H", "2i", 0.071, 0.9184, 0.8236], ["H", "2i", 0.0391, 0.6321, 0.8062], ["H", "2i", 0.1074, 0.1474, 0.9553], ["H", "2i", 0.1452, 0.5161, 0.8951], ["H", "2i", 0.197, 0.1357, 0.2592], ["H", "2i", 0.1914, 0.192, 0.8345], ["H", "2i", 0.2772, 0.9577, 0.0659], ["H", "2i", 0.2449, 0.6924, 0.9349], ["H", "2i", 0.2921, 0.5083, 0.1801], ["H", "2i", 0.2902, 0.7584, 0.7337], ["H", "2i", 0.391, 0.8114, 0.1165], ["H", "2i", 0.3642, 0.3999, 0.0552], ["H", "2i", 0.4701, 0.9812, 0.2014], ["H", "2i", 0.4408, 0.2388, 0.1808], ["H", "2i", 0.4707, 0.5747, 0.105], ["C", "2i", 0.0271, 0.9151, 0.6423], ["C", "2i", 0.0608, 0.0597, 0.2456], ["C", "2i", 0.0509, 0.1863, 0.8762], ["C", "2i", 0.1373, 0.9097, 0.2054], ["C", "2i", 0.1887, 0.6041, 0.8611], ["C", "2i", 0.2259, 0.8565, 0.3159], ["C", "2i", 0.2765, 0.4536, 0.6828], ["C", "2i", 0.3311, 0.9157, 0.1436], ["C", "2i", 0.3728, 0.5668, 0.7917], ["C", "2i", 0.426, 0.4824, 0.133], ["C", "2i", 0.4343, 0.6959, 0.7498], ["C", "2i", 0.4743, 0.338, 0.3611], ["O", "2i", 0.0259, 0.1988, 0.4311], ["O", "2i", 0.1268, 0.4876, 0.6065], ["O", "2i", 0.1478, 0.7429, 0.3266], ["O", "2i", 0.1522, 0.0088, 0.6278], ["O", "2i", 0.3485, 0.4396, 0.3764], ["O", "2i", 0.3523, 0.3331, 0.6714], ["O", "2i", 0.3708, 0.9328, 0.394], ["O", "2i", 0.4737, 0.7376, 0.5666]], "relaxed_in": "r²SCAN+rVV10", "starting_structure": "a measured one from the Crystallography Open Database"}, "ground_state": {"method": "r²SCAN+rVV10", "program": "dft", "energy_above_hull_meV_per_atom": 77, "magnetic_order": "none"}, "notes_on_the_results": {"notes": ["Without the coupling, neither edge is a threefold level that lies clear of the other bands, so no split-off energy is given."]}, "run_times": {"this_property": ["r²SCAN single point, 2 runs (80 atoms): 11 s (16 k-points) and 20 s (60 k-points) on 16 vCPUs (AMD EPYC).", "r²SCAN single point with band energies, 3 runs (80 atoms, 16 k-points): from 16 s (bands at 15 k-points) to 35 s (bands at 87 k-points) on 16 vCPUs (AMD EPYC), summing to 78 s.", "r²SCAN+SOC single point with band energies (80 atoms, 16 k-points, with a search for the band edges over many further k-points): 39 s on 16 vCPUs (AMD EPYC).", "Together these used 39 vCPU-minutes."]}}